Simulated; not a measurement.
{"formula": "Mg3Ni6Si2", "space_group": "Im-3m", "property": "plasma frequency and Fermi velocity", "method": {"name": "r²SCAN", "program": "The DFT code and BoltzTraP2 26.3.1", "known_error": "In our tests on 28 metals, its plasma frequencies missed the measured ones by 13% in the median and were mostly too high, most of all in the magnets Fe and FeSn, at 1.7 and 2.6 times the measured."}, "notes": ["BoltzTraP2 interpolated the bands from 84 irreducible k-points. The sums over the Fermi surface are at 300 K, without spin–orbit coupling. The plasma frequency is Drude's, unscreened. All electrons are taken to have one mean free path λ, which isn't calculated. Correlations that make electrons heavier are left out."], "values": {"plasma_frequency_eV": 4.02, "rms_fermi_velocity_1e5_m_per_s": 4.22, "resistivity_times_mean_free_path_1e-16_ohm_m2": 14.0}, "structure": {"cell": {"a": 8.37}, "sites": [["Mg", "12e", 0.2936, 0, 0], ["Ni", "24h", 0, 0.3261, 0.3261], ["Si", "8c", 0.25, 0.25, 0.25]], "relaxed_in": "r²SCAN", "starting_structure": "a calculated one from the Alexandria database"}, "ground_state": {"method": "r²SCAN", "program": "dft", "energy_above_hull_meV_per_atom": 63, "magnetic_order": "none"}, "notes_on_the_results": {"notes": ["On their own k-mesh, these sums have 0.46 states per eV and atom at the Fermi level."]}, "run_times": {"this_property": ["r²SCAN single point with band energies, 5 runs (22 atoms, 6×6×6 k-mesh): from 9 s (bands at 35 k-points) to 1.7 min (bands at 320 k-points) on 16 vCPUs (Intel Xeon), summing to 3.6 min.", "BoltzTraP2, band interpolation and Boltzmann transport, 3 runs (22 atoms): from 3 s (7 bands, 20 irreducible k-points) to 4 s (8 bands, 84 irreducible k-points) on 4 vCPUs (Intel Xeon), summing to 11 s.", "Together these used 59 vCPU-minutes."]}}